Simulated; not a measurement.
{"formula": "TiV3O8", "space_group": "Cc", "property": "infrared spectrum", "method": {"name": "r²SCAN+U (U = 1.4 eV on Ti and 1 eV on V), from the harmonic vibrations at Γ and the Born charges, with those charges from Berry phases, and with the electronic permittivity in HSE06", "program": "dft", "known_error": "In our tests of r²SCAN on 200 measured infrared and Raman lines of 41 crystals, half of the frequencies were within 1.6% and nine in ten within 7%, soft ones worst, but no intensity was compared with a measurement; none of those tests was on a magnet."}, "notes": ["In our tests HSE06's electronic permittivity was 5% below the measured one in MnO, and 7 to 25% below PBEsol+U's in four oxides.", "By symmetry, the optical modes are 34A′ + 35A″, seen in both Raman and infrared spectra.", "Only a few kinds of bond are examined in naming a mode's motion, so it may also stretch others.", "The lines are at their harmonic, transverse frequencies. Stability away from Γ wasn't calculated. Intensities are areas, averaged over directions and for a mole of the formula as it's written. A relative one has the largest as 100. Brackets give the direction of the field that is absorbed. Only the main shares of the kinetic energy are given.", "The remaining notes are on the crystal's structure and ground state.", "r²SCAN+U can choose the wrong magnetic order, or give one to a crystal that really has none.", "A U can give moments to a compound with one d electron that really has none, as it does the metal SrVO₃, and VO₂, whose ions really pair."], "caution": "The crystal's structure or ground state is in some doubt; see the notes after the results.", "structure": {"cell": {"a": 14.854, "b": 3.713, "c": 12.198, "beta": 124.21}, "sites": [["Ti", "4a", 0, 0.2423, 0], ["V", "4a", 0.0187, 0.3023, 0.3102], ["V", "4a", 0.2085, 0.2002, 0.2955], ["V", "4a", 0.2268, 0.2585, 0.6087], ["O", "4a", 0.0098, 0.2451, 0.8318], ["O", "4a", 0.0329, 0.2577, 0.486], ["O", "4a", 0.0462, 0.2439, 0.1798], ["O", "4a", 0.1757, 0.2505, 0.4225], ["O", "4a", 0.1894, 0.2417, 0.1141], ["O", "4a", 0.2104, 0.2595, 0.7624], ["O", "4a", 0.3602, 0.2538, 0.6851], ["O", "4a", 0.36, 0.2524, 0.4169]], "relaxed_in": "r²SCAN+U (U = 1.4 eV on Ti and 1 eV on V)", "starting_structure": "a calculated one from the Alexandria database"}, "values": {"infrared_active_lines": 69, "strongest_line_cm-1": 515, "its_intensity_km_per_mol": 4377, "total_intensity_km_per_mol": 19074, "highest_polar_longitudinal_frequency_cm-1": 984, "lines": [{"frequency_cm-1": 99, "symmetry": "A″ (∥ b)", "relative_intensity": 0, "raman_active": true, "kinetic_energy": "V 49%, O 40%"}, {"frequency_cm-1": 114, "symmetry": "A′ (⊥ b)", "relative_intensity": 0, "raman_active": true, "kinetic_energy": "V 56%, O 34%"}, {"frequency_cm-1": 124, "symmetry": "A′ (⊥ b)", "relative_intensity": 0, "raman_active": true, "kinetic_energy": "V 59%, O 23%, Ti 18%"}, {"frequency_cm-1": 147, "symmetry": "A″ (∥ b)", "relative_intensity": 0, "raman_active": true, "kinetic_energy": "V 65%, O 21%"}, {"frequency_cm-1": 161, "symmetry": "A′ (⊥ b)", "relative_intensity": 0, "raman_active": true, "kinetic_energy": "V 61%, O 27%"}, {"frequency_cm-1": 171, "symmetry": "A″ (∥ b)", "relative_intensity": 0, "raman_active": true, "kinetic_energy": "O 68%, V 24%"}, {"frequency_cm-1": 172, "symmetry": "A′ (⊥ b)", "relative_intensity": 0, "raman_active": true, "kinetic_energy": "O 66%, V 22%"}, {"frequency_cm-1": 178, "symmetry": "A″ (∥ b)", "relative_intensity": 0, "raman_active": true, "kinetic_energy": "V 50%, O 39%"}, {"frequency_cm-1": 186, "symmetry": "A′ (⊥ b)", "relative_intensity": 0, "raman_active": true, "kinetic_energy": "V 57%, O 36%"}, {"frequency_cm-1": 197, "symmetry": "A″ (∥ b)", "relative_intensity": 2, "raman_active": true, "kinetic_energy": "V 62%, O 28%"}, {"frequency_cm-1": 201, "symmetry": "A′ (⊥ b)", "relative_intensity": 4, "raman_active": true, "kinetic_energy": "V 36%, Ti 34%, O 30%"}, {"frequency_cm-1": 203, "symmetry": "A″ (∥ b)", "relative_intensity": 0, "raman_active": true, "kinetic_energy": "V 40%, Ti 34%, O 26%"}, {"frequency_cm-1": 208, "symmetry": "A′ (⊥ b)", "relative_intensity": 0, "raman_active": true, "kinetic_energy": "V 39%, O 33%, Ti 27%"}, {"frequency_cm-1": 229, "symmetry": "A″ (∥ b)", "relative_intensity": 0, "raman_active": true, "kinetic_energy": "O 66%, V 33%"}, {"frequency_cm-1": 241, "symmetry": "A″ (∥ b)", "relative_intensity": 2, "raman_active": true, "kinetic_energy": "O 48%, V 47%"}, {"frequency_cm-1": 245, "symmetry": "A′ (⊥ b)", "relative_intensity": 4, "raman_active": true, "kinetic_energy": "O 88%"}, {"frequency_cm-1": 248, "symmetry": "A′ (⊥ b)", "relative_intensity": 1, "raman_active": true, "kinetic_energy": "O 81%, V 19%"}, {"frequency_cm-1": 253, "symmetry": "A″ (∥ b)", "relative_intensity": 2, "raman_active": true, "kinetic_energy": "O 67%, Ti 22%"}, {"frequency_cm-1": 260, "symmetry": "A′ (⊥ b)", "relative_intensity": 15, "raman_active": true, "kinetic_energy": "O 78%, V 15%"}, {"frequency_cm-1": 261, "symmetry": "A″ (∥ b)", "relative_intensity": 0, "raman_active": true, "kinetic_energy": "O 82%"}, {"frequency_cm-1": 266, "symmetry": "A″ (∥ b)", "relative_intensity": 2, "raman_active": true, "kinetic_energy": "O 66%, Ti 21%"}, {"frequency_cm-1": 274, "symmetry": "A″ (∥ b)", "relative_intensity": 2, "raman_active": true, "kinetic_energy": "O 61%, V 28%"}, {"frequency_cm-1": 276, "symmetry": "A′ (⊥ b)", "relative_intensity": 2, "raman_active": true, "kinetic_energy": "O 80%"}, {"frequency_cm-1": 285, "symmetry": "A″ (∥ b)", "relative_intensity": 1, "raman_active": true, "kinetic_energy": "O 68%, V 24%"}, {"frequency_cm-1": 288, "symmetry": "A′ (⊥ b)", "relative_intensity": 0, "raman_active": true, "kinetic_energy": "O 83%"}, {"frequency_cm-1": 293, "symmetry": "A″ (∥ b)", "relative_intensity": 0, "raman_active": true, "kinetic_energy": "O 55%, V 37%"}, {"frequency_cm-1": 296, "symmetry": "A′ (⊥ b)", "relative_intensity": 13, "raman_active": true, "kinetic_energy": "O 70%, V 29%"}, {"frequency_cm-1": 303, "symmetry": "A″ (∥ b)", "relative_intensity": 0, "raman_active": true, "kinetic_energy": "O 73%, V 24%"}, {"frequency_cm-1": 313, "symmetry": "A″ (∥ b)", "relative_intensity": 3, "raman_active": true, "kinetic_energy": "O 76%, V 23%"}, {"frequency_cm-1": 316, "symmetry": "A′ (⊥ b)", "relative_intensity": 8, "raman_active": true, "kinetic_energy": "O 76%, V 24%"}, {"frequency_cm-1": 321, "symmetry": "A′ (⊥ b)", "relative_intensity": 6, "raman_active": true, "kinetic_energy": "O 74%, V 21%"}, {"frequency_cm-1": 329, "symmetry": "A″ (∥ b)", "relative_intensity": 0, "raman_active": true, "kinetic_energy": "O 55%, V 43%"}, {"frequency_cm-1": 329, "symmetry": "A′ (⊥ b)", "relative_intensity": 9, "raman_active": true, "kinetic_energy": "O 70%, V 28%"}, {"frequency_cm-1": 339, "symmetry": "A″ (∥ b)", "relative_intensity": 3, "raman_active": true, "kinetic_energy": "O 69%, V 24%"}, {"frequency_cm-1": 353, "symmetry": "A′ (⊥ b)", "relative_intensity": 12, "raman_active": true, "kinetic_energy": "O 68%, V 21%"}, {"frequency_cm-1": 356, "symmetry": "A″ (∥ b)", "relative_intensity": 1, "raman_active": true, "kinetic_energy": "O 62%, V 21%, Ti 17%"}, {"frequency_cm-1": 357, "symmetry": "A′ (⊥ b)", "relative_intensity": 0, "raman_active": true, "kinetic_energy": "O 57%, V 25%, Ti 18%"}, {"frequency_cm-1": 371, "symmetry": "A″ (∥ b)", "relative_intensity": 2, "raman_active": true, "kinetic_energy": "O 46%, V 37%, Ti 17%"}, {"frequency_cm-1": 392, "symmetry": "A′ (⊥ b)", "relative_intensity": 16, "raman_active": true, "kinetic_energy": "O 52%, V 43%"}, {"frequency_cm-1": 410, "symmetry": "A″ (∥ b)", "relative_intensity": 4, "raman_active": true, "kinetic_energy": "O 78%, V 18%"}, {"frequency_cm-1": 411, "symmetry": "A′ (⊥ b)", "relative_intensity": 0, "raman_active": true, "kinetic_energy": "O 51%, V 35%"}, {"frequency_cm-1": 440, "symmetry": "A″ (∥ b)", "relative_intensity": 0, "raman_active": true, "kinetic_energy": "O 80%"}, {"frequency_cm-1": 444, "symmetry": "A′ (⊥ b)", "relative_intensity": 20, "raman_active": true, "kinetic_energy": "O 49%, V 43%"}, {"frequency_cm-1": 448, "symmetry": "A′ (⊥ b)", "relative_intensity": 15, "raman_active": true, "kinetic_energy": "O 79%, V 18%"}, {"frequency_cm-1": 449, "symmetry": "A″ (∥ b)", "relative_intensity": 6, "raman_active": true, "kinetic_energy": "O 91%"}, {"frequency_cm-1": 465, "symmetry": "A″ (∥ b)", "relative_intensity": 1, "raman_active": true, "kinetic_energy": "O 90%"}, {"frequency_cm-1": 469, "symmetry": "A′ (⊥ b)", "relative_intensity": 19, "raman_active": true, "kinetic_energy": "O 86%"}, {"frequency_cm-1": 474, "symmetry": "A′ (⊥ b)", "relative_intensity": 12, "raman_active": true, "kinetic_energy": "O 82%, V 18%"}, {"frequency_cm-1": 491, "symmetry": "A″ (∥ b)", "relative_intensity": 6, "raman_active": true, "kinetic_energy": "O 89%"}, {"frequency_cm-1": 496, "symmetry": "A′ (⊥ b)", "relative_intensity": 23, "raman_active": true, "kinetic_energy": "O 74%, V 16%", "motion": "stretches V–O"}, {"frequency_cm-1": 515, "symmetry": "A″ (∥ b)", "relative_intensity": 100, "raman_active": true, "kinetic_energy": "O 81%", "motion": "stretches V–O"}, {"frequency_cm-1": 515, "symmetry": "A′ (⊥ b)", "relative_intensity": 0, "raman_active": true, "kinetic_energy": "O 71%, V 21%", "motion": "stretches V–O"}, {"frequency_cm-1": 530, "symmetry": "A′ (⊥ b)", "relative_intensity": 8, "raman_active": true, "kinetic_energy": "O 83%", "motion": "stretches V–O"}, {"frequency_cm-1": 547, "symmetry": "A″ (∥ b)", "relative_intensity": 0, "raman_active": true, "kinetic_energy": "O 55%, V 34%"}, {"frequency_cm-1": 573, "symmetry": "A″ (∥ b)", "relative_intensity": 3, "raman_active": true, "kinetic_energy": "O 86%", "motion": "stretches Ti–O and V–O"}, {"frequency_cm-1": 577, "symmetry": "A′ (⊥ b)", "relative_intensity": 0, "raman_active": true, "kinetic_energy": "O 85%", "motion": "stretches Ti–O and V–O"}, {"frequency_cm-1": 593, "symmetry": "A″ (∥ b)", "relative_intensity": 1, "raman_active": true, "kinetic_energy": "O 78%, V 17%", "motion": "stretches V–O"}, {"frequency_cm-1": 633, "symmetry": "A″ (∥ b)", "relative_intensity": 0, "raman_active": true, "kinetic_energy": "O 86%", "motion": "stretches V–O"}, {"frequency_cm-1": 641, "symmetry": "A′ (⊥ b)", "relative_intensity": 8, "raman_active": true, "kinetic_energy": "O 93%", "motion": "stretches V–O"}, {"frequency_cm-1": 657, "symmetry": "A′ (⊥ b)", "relative_intensity": 0, "raman_active": true, "kinetic_energy": "O 93%", "motion": "stretches V–O"}, {"frequency_cm-1": 667, "symmetry": "A″ (∥ b)", "relative_intensity": 17, "raman_active": true, "kinetic_energy": "O 89%", "motion": "stretches V–O"}, {"frequency_cm-1": 678, "symmetry": "A′ (⊥ b)", "relative_intensity": 10, "raman_active": true, "kinetic_energy": "O 93%", "motion": "stretches V–O and Ti–O"}, {"frequency_cm-1": 696, "symmetry": "A″ (∥ b)", "relative_intensity": 7, "raman_active": true, "kinetic_energy": "O 93%", "motion": "stretches V–O"}, {"frequency_cm-1": 719, "symmetry": "A′ (⊥ b)", "relative_intensity": 9, "raman_active": true, "kinetic_energy": "O 91%", "motion": "stretches V–O and Ti–O"}, {"frequency_cm-1": 752, "symmetry": "A″ (∥ b)", "relative_intensity": 0, "raman_active": true, "kinetic_energy": "O 87%", "motion": "stretches V–O and Ti–O"}, {"frequency_cm-1": 850, "symmetry": "A′ (⊥ b)", "relative_intensity": 36, "raman_active": true, "kinetic_energy": "O 88%", "motion": "stretches Ti–O and V–O"}, {"frequency_cm-1": 866, "symmetry": "A″ (∥ b)", "relative_intensity": 0, "raman_active": true, "kinetic_energy": "O 85%", "motion": "stretches V–O and Ti–O"}, {"frequency_cm-1": 893, "symmetry": "A′ (⊥ b)", "relative_intensity": 15, "raman_active": true, "kinetic_energy": "O 79%, V 21%", "motion": "stretches V–O"}, {"frequency_cm-1": 923, "symmetry": "A″ (∥ b)", "relative_intensity": 0, "raman_active": true, "kinetic_energy": "O 79%, V 19%", "motion": "stretches V–O"}]}, "ground_state": {"method": "r²SCAN+U", "program": "dft", "energy_above_hull_meV_per_atom": 22, "magnetic_order": "ferromagnetic", "kind_of_order_is_decided_in_this_method": false}, "notes_on_the_results": {"notes": ["The Born charges, as means over directions and each element's atoms, are 5.39 for Ti, 4.91 for V and −2.51 for O. A line's dipole needn't follow from the mean Born charges, since their principal values run from 3.68 to 6.91 for V and from −5.30 to −0.73 for O.", "The remaining notes are on the crystal's structure and ground state.", "The magnetic order is undecided, since the lowest states are too close to rank with confidence.", "The gap depends on the order: in r²SCAN+U and on the same k-points, another state, with opposed spins and no net moment, has a gap that is 0.25 eV wider."]}, "run_times": {"this_property": ["r²SCAN+U finite-difference Γ-point phonons with their ground state (24 atoms, 108 k-points, spin-polarised): 32 min on 16 vCPUs (AMD EPYC).", "r²SCAN+U single point with Berry-phase polarisation (24 atoms, 10×10×10 k-mesh, spin-polarised): 4.0 min on 16 vCPUs (AMD EPYC).", "r²SCAN+U single point with Berry-phase polarisation, 72 runs (24 atoms, 10×10×10 k-mesh, spin-polarised): 3.2 to 5.1 min each on 32 vCPUs (AMD EPYC), summing to 4.9 h.", "HSE06 single point (24 atoms, 36 k-points, spin-polarised): 7.1 min on 16 vCPUs (AMD EPYC).", "HSE06 DFPT permittivity and Born charges with their ground state (24 atoms, 36 k-points, further k-points of its own for the field's response, spin-polarised): 8.4 min on 32 vCPUs (AMD EPYC).", "Together these used 171 vCPU-hours."]}}